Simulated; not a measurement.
{"formula": "TiBi", "space_group": "P6_3/mmc", "property": "magnetic moments under pressure", "method": {"name": "r²SCAN, from cells of slightly less and more volume with the shape and atoms relaxed, at 0 K", "program": "dft", "known_error": "In our tests of r²SCAN on three strongly magnetic metals, the net moment's fall with pressure was within 12% of the measured one in two of them, but three times too small in YFe₂, and in 29 crystals whose d ln m/d ln V was 1 or more, another meta-GGA found no magnetic order in half, and typically differed by a factor of two in the rest."}, "notes": ["The values leave out spin–orbit coupling.", "The remaining notes are on the crystal's structure and ground state.", "r²SCAN can give a metal moments that are too large, or that the real one lacks, and can choose the wrong order."], "values": {"log_moment_slope_with_log_volume": 4.26, "hydrostatic_bulk_modulus_GPa": 75.6}, "structure": {"cell": {"a": 4.19, "c": 6.307}, "sites": [["Ti", "2a", 0, 0, 0], ["Bi", "2c", "1/3", "2/3", 0.25]], "relaxed_in": "r²SCAN", "starting_structure": "a calculated one from the Open Quantum Materials Database"}, "ground_state": {"method": "r²SCAN", "program": "dft", "energy_above_hull_meV_per_atom": 22, "magnetic_order": "antiferromagnetic"}, "notes_on_the_results": {"notes": ["With 2% less and more volume (steps of 0.02 in ln V), and the shape and atoms relaxed, in the same magnetic order, the pressure changes by +1.60 and −1.43 GPa, which is a bulk modulus of 75.6 GPa. Each 1% of volume changes a by 0.34% and c by 0.32%.", "The integral of the spin density's size, which is 0.40 μB per atom, changes by −8.47% when squeezed and by +8.58% when stretched, so d ln m/d ln V is 4.26."]}, "run_times": {"this_property": ["r²SCAN relaxation in a fixed cell, 8 runs (8 atoms, 450 k-points, spin-polarised): from 13 s (1 step) to 39 s (3 steps) on 16 vCPUs, summing to 2.6 min."]}}